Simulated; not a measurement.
{"formula": "MgHgSe2", "space_group": "P3m1", "property": "point defect", "of": {"defect": "Co on Mg's site"}, "method": {"name": "HSE06 supercell at one k-point, with the atoms held where r²SCAN+rVV10 left them after a search in PBEsol, and corrected for its size", "program": "VASP 6.6.1, with our DFT code for the band gap and the permittivities, and pydefect 0.10.1 for the correction", "known_error": "Twelve levels of V to Ni in five semiconductors, none an oxide or halide, lay 0.2 eV too near the valence band on average and up to 0.75."}, "notes": ["Charges from +3 to −1 were calculated, in a supercell of 48 atoms whose images lie 11.0 Å apart. There, at one mean-value k-point, away from Γ, VASP relaxed 25 defect structures with PBEsol, and then, with r²SCAN+rVV10, the best at each charge that the defect held. A relaxation stops, often at its first step in the second functional, once it is predicted to gain under 4 meV more in the first or 8 meV in the second, and that gain is counted. One that runs out of steps may have up to 50 meV left. The size correction (after Kumagai and Oba) uses a static permittivity of 10.8 to 13.1 by axis.", "Where Co has a partly filled d or f shell, its levels are less sure, since its structures and spins come from semilocal functionals, and a hybrid too can misplace such a shell.", "Only the nearest neighbours are listed, so longer bonds may be left out.", "The remaining notes are on the crystal's structure and ground state.", "Without spin–orbit coupling, a narrow gap in r²SCAN+rVV10 of a compound of Sb, Te, Hg or Tl can be too wide as well as too narrow."], "caution": "Some of these results are doubtful; see the notes after them.", "structure": {"cell": {"a": 4.279, "c": 6.94}, "sites": [["Mg", "1a", 0, 0, 0], ["Hg", "1b", "1/3", "2/3", 0.4892], ["Se", "1a", 0, 0, 0.6283], ["Se", "1b", "1/3", "2/3", 0.106]], "relaxed_in": "r²SCAN+rVV10", "starting_structure": "a calculated one from the Open Quantum Materials Database"}, "values": {"host_band_gap_eV": 1.15, "stable_charges": [0], "transition_levels": []}, "ground_state": {"method": "r²SCAN+rVV10", "program": "our DFT code", "energy_above_hull_meV_per_atom": 38, "magnetic_order": "none"}, "notes_on_the_results": {"notes": ["VASP then ran HSE06 on two of the defect's structures and on the perfect cell, with the atoms held. Those are the states that were stable in r²SCAN or might become so, with any other spin that lay lowest in PBEsol but that neither of the two could hold, and the hybrid hasn't tested any other charge. The valence-band top is the perfect cell's highest level, moved by r²SCAN's step from its k-point to the true top, and the gap of 1.1 eV is HSE06's by our DFT code. These values leave out spin–orbit coupling, which narrows the ground state's gap by 0.09 eV.", "The defect is neutral at every Fermi level, with no level found in the gap. No positive state was found to be stable in the gap. No negative state was found to be stable in the gap.", "Counting from the valence-band top, the study from r²SCAN+rVV10's energies, in the same gap, has no level in the gap.", "At a charge of 0, with three unpaired electrons and 94% of the atoms' spin on one Co, it has 4 Se at 2.42 to 2.45 Å, where Mg had 4 Se at 2.58 Å.", "In HSE06 some of the charge is in a band at a charge of +1, so that state is left out.", "Another form of this crystal is 3 meV per atom lower, so this one may be unstable to a distortion that this supercell can't hold."]}, "run_times": {"this_property": ["Our DFT code, r²SCAN single point, 2 runs (4 atoms): 5 s (108 k-points) and 10 s (450 k-points) on 4 vCPUs (AMD EPYC).", "Our DFT code, r²SCAN single point with band energies, 2 runs (4 atoms, 243 k-points): 5 s (bands at 4 k-points) and 13 s (bands at 173 k-points) on 4 vCPUs (AMD EPYC).", "Our DFT code, HSE06 single point (4 atoms, 196 k-points): 22 s on 16 vCPUs (AMD EPYC).", "Our DFT code, r²SCAN single point with band energies (4 atoms, 240 k-points, bands at 4 k-points): 7 s on 4 vCPUs (AMD EPYC).", "Our DFT code, r²SCAN DFPT Γ-point phonons, permittivity and Born charges with their ground state (4 atoms, 450 k-points, further k-points of its own for the field's response): 26 s on 16 vCPUs (AMD EPYC).", "pydefect, finite-size charge corrections, 28 runs: 1 to 3 s each on 4 vCPUs, summing to 52 s.", "Its runs, timed or not, include those on the perfect crystal, and the semilocal search for the defect's structures."]}}